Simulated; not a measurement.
{"property": "hyperfine couplings of a paramagnetic defect, as ESR and ENDOR would see them", "host": "Hf₀.₅Zr₀.₅O₂ in hafnia's polar orthorhombic form, with Hf and Zr in alternate (001) planes", "formula": "HfZrO4", "defect": "N on a site of O next to Ti on a site of Hf", "symbol": "N_O–Ti_Hf", "charge": 0, "spin_S": "1/2", "lies_on": "site 2 of O's 4 kinds (2 Hf and 1 Zr at a mean 2.11 Å in the crystal)", "method": "Every coupling is calculated by DFT, and not measured, in the plane-wave PAW program VASP 6.6.1 (a patched build), with the tensors as in Szász, Hornos, Marsman and Gali (Phys. Rev. B 88, 075202). Each is under its method's name: the screened hybrid HSE06; DD-PBE0, an unscreened hybrid with a share of 1/ε∞ = 0.205 of exact exchange (with ε∞ from r²SCAN in our DFT code); the meta-GGA r²SCAN; or the GGA PBEsol. With less exact exchange a trapped carrier tends to spread further. The cell has 144 sites, on r²SCAN's lattice from our DFT code, with the Γ point alone, a cutoff of 400 eV and the PAW files Hf_sv, N, O, Ti_sv and Zr_sv_GW. The starting structure and the spin came from an earlier search over sites, shapes and spins, in r²SCAN and HSE06 in our DFT code. HSE06 relaxed it at that spin, aiming at forces under 0.05 eV/Å. Each method was then made self-consistent at that one structure and spin, from HSE06's orbitals. The contact term includes VASP's perturbative term for the core's polarisation at N, O and Ti, which VASP finds with a GGA's potential in every method. It leaves out the frozen core's polarisation at Hf and Zr. No quadrupole coupling is given for Hf, as the field gradient there depends too much on the PAW file or on spin–orbit coupling. The calculation is scalar-relativistic, with no spin–orbit coupling, and so has no g shift and no orbital term. It has no vibrations either. Nuclear spins, moments and abundances are from EasySpin's table, after Stone (IAEA INDC(NDS)-0658 and 0650).", "lab_check": "For transition-metal guests' own nuclei, the method missed its check against 28 measured couplings: HSE06's median error in a coupling's size was 39%, with 8 within 30%. DD-PBE0's was 39%, r²SCAN's 51% and PBEsol's 48%. Even the 16 d³ and d⁵ ions of V to Fe, which have little orbital moment, were all too small in size in HSE06, by 30 to 57%. The 5 d⁷ and d⁸ ions of Co, Ni and Cu, whose orbital term is left out, were all too large, by 15 to 216%. For nuclei other than transition-metal guests' own, the method passed its check against 73 measured couplings of 45 centres: HSE06's median error in a coupling's size was 7%, with 65 within 30%. DD-PBE0's was 7%, r²SCAN's 10% and PBEsol's 19%. HSE06's median error in 16 measured quadrupole couplings' sizes was 8%, and 58 of 71 centres had the point group of their source's model. Signs weren't checked, and many of the measured values were read from abstracts or from others' tables. Another 8 measured centres have no finished calculation.", "known_error": "In tests in HSE06 on a few centres, the largest coupling of the atom with the most spin changed by up to 7% in a cell twice as large (5 centres, in SiC, AlN, Si₃N₄ and HfO₂), by up to 3% with a higher cutoff and finer grids (9 centres), and by under 1% when relaxed further (10). In the first two of those tests, weaker couplings changed by up to 11% and 6%. All of those were at the Γ point. For five more centres in smaller cells of InGaZnO₄, In₂O₃ and ZnO, three of them at a mean-value point, the higher cutoff and finer grids changed none by over 4%. In narrower gaps the spin reaches further, and the errors are larger: for Se⁺ in Si, in PBEsol, 512 sites on a mesh changed the nearest Si's coupling by about 20%, and a weaker one by over a factor of two. Each PAW file was tested on a few small radicals or free ions, against all-electron X2C in PySCF in the same functional, with the coupling's operator by our own code. Each isotope below has VASP's error in a for the worst test with s-like spin, and for the worst with pure p or d spin, whose a comes from polarisation alone, where there was such a test. Those errors are percentages of the all-electron HSE06 value, and a positive one lies on the side away from zero. With p or d spin, much of r²SCAN's and PBEsol's difference from HSE06 in a is this error in the core's treatment, so b and the atoms' spins compare the functionals more fairly. The field gradients weren't tested in that way. Quadrupole couplings of B, Zn, Ga, Ge and In may be somewhat off. Searching 61 defects again, with three times the random moves, found a lower state at 7 of their 183 stable charges (4%).", "definitions": "Couplings are for H = S·A·I, with the state's whole spin S, and include the sign of the isotope's magnetic moment. The isotropic part a is the contact term. The axial part b is half of the dipolar principal value of largest size, so an axial tensor has a + 2b along its axis and a − b across it. At g = 2, 28.0 MHz splits a line by 1 mT. Vzz is the electric field gradient's principal value of largest size, and η is |Vxx − Vyy|/|Vzz|. In the methods other than HSE06, b and Vzz are from the principal values whose axes lie nearest to HSE06's. An atom's spin is the net spin, in electrons, of all the space that is nearer to it than to any other atom, so a vacancy's is shared among its neighbours. The parts by angular momentum are those within its PAW sphere, which misses much of a diffuse orbital and can take in some of a neighbour's. Places are in Å from the defect's middle. They and the axes are in the Cartesian frame of the primitive cell below. A small v is a vacancy.", "notes": ["In the search this charge was never the lowest, at any Fermi level in the gap, so it would be seen only out of equilibrium, as after light or irradiation.", "A small a of Zr is rough, and wasn't used in finding the point group. The couplings were calculated with VASP's fine grid doubled. "], "structure_in_HSE06": {"in_words": "One N lies on a 3-fold site of O, with 1 Ti at 1.94 Å, 1 Hf at 2.26 Å, 1 Zr at 2.29 Å and 8 O at 2.62 to 2.91 Å. One Ti lies on a 7-fold site of Hf, with 1 N at 1.94 Å and 6 O at 2.02 to 2.32 Å. Those two atoms are 1.94 Å apart.", "atoms_as_element_x_y_z_spin": ["N -0.46 0.78 -0.35 0.85", "Ti 0.46 -0.78 0.35 -0.02", "O 1.39 -2.06 -0.89 0.00", "O -0.91 -1.71 1.53 0.00", "O 0.90 0.23 2.06 0.02", "O 2.10 0.25 -0.35 0.04", "O 1.68 -2.11 1.60 0.00", "Hf -2.25 1.96 0.36 -0.01", "Zr 0.08 1.94 -2.25 -0.01", "O -1.20 -1.74 -0.96 0.04", "O -1.19 3.27 -0.93 0.00", "O -3.10 0.29 -0.40 0.04", "O -1.75 0.99 2.19 0.00", "O -1.69 0.95 -2.95 0.02", "O 1.43 2.92 -0.93 0.02"]}, "spin_on_all_atoms_by_element": {"HSE06": {"Hf": 0.0, "N": 0.85, "O": 0.18, "Ti": -0.02, "Zr": -0.01}, "DD-PBE0": {"Hf": 0.0, "N": 0.83, "O": 0.19, "Ti": -0.02, "Zr": -0.01}, "r²SCAN": {"Hf": 0.0, "N": 0.82, "O": 0.21, "Ti": -0.02, "Zr": -0.01}, "PBEsol": {"Hf": 0.0, "N": 0.74, "O": 0.27, "Ti": -0.01, "Zr": 0.0}}, "isotopes": {"¹⁴N": {"I": "1", "γ/2π_MHz/T": 3.078, "Q_barn": 0.02044, "natural_abundance_percent": 99.632, "tests_on_radicals": {"with s-like spin": {"all_electron_a_in_HSE06_MHz": 127, "VASP's_error_percent": {"HSE06": 2, "r²SCAN": 13, "PBEsol": 5}}, "with pure p spin": {"all_electron_a_in_HSE06_MHz": 26.2, "VASP's_error_percent": {"HSE06": 6, "r²SCAN": 67, "PBEsol": 22}}, "VASP's_error_in_b_in_HSE06_percent": 3}}, "⁴⁷Ti": {"I": "5/2", "γ/2π_MHz/T": -2.404, "Q_barn": 0.302, "natural_abundance_percent": 7.44, "tests_on_radicals": {"with pure d spin": {"all_electron_a_in_HSE06_MHz": 54.8, "VASP's_error_percent": {"HSE06": 21, "r²SCAN": -7}}, "with s-like spin": {"all_electron_a_in_HSE06_MHz": -40.1, "VASP's_error_percent": {"HSE06": -18, "r²SCAN": 28, "PBEsol": -20}}, "VASP's_error_in_b_in_HSE06_percent": 6}}, "¹⁷O": {"I": "5/2", "γ/2π_MHz/T": -5.774, "Q_barn": -0.0256, "natural_abundance_percent": 0.038, "tests_on_radicals": {"with s-like spin": {"all_electron_a_in_HSE06_MHz": -275, "VASP's_error_percent": {"HSE06": 3, "r²SCAN": 15, "PBEsol": 6}}, "with pure p spin": {"all_electron_a_in_HSE06_MHz": -58.8, "VASP's_error_percent": {"HSE06": 5, "r²SCAN": 69, "PBEsol": 19}}, "VASP's_error_in_b_in_HSE06_percent": 2}}, "¹⁷⁷Hf": {"I": "7/2", "γ/2π_MHz/T": 1.728, "Q_barn": 3.37, "natural_abundance_percent": 18.6, "tests_on_radicals": {"with pure d spin": "none", "with s-like spin": {"all_electron_a_in_HSE06_MHz": 511, "VASP's_error_percent": {"HSE06": 10, "r²SCAN": 10, "PBEsol": 12}}, "VASP's_error_in_b_in_HSE06_percent": -7}}, "⁹¹Zr": {"I": "5/2", "γ/2π_MHz/T": -3.975, "Q_barn": -0.176, "natural_abundance_percent": 11.22, "tests_on_radicals": {"with pure d spin": {"all_electron_a_in_HSE06_MHz": 241, "VASP's_error_percent": {"HSE06": 16, "r²SCAN": 58}}, "with s-like spin": {"all_electron_a_in_HSE06_MHz": -255, "VASP's_error_percent": {"HSE06": -12, "r²SCAN": -9, "PBEsol": -10}}, "VASP's_error_in_b_in_HSE06_percent": 0}}}, "about_the_shells": "No symmetry was imposed on the runs. The approximate point group has those of the crystal's operations that keep the nearby atoms within 0.07 Å (0.2 Å in a flexible network, if its bonds match), and the main spins and their couplings within 15%, in HSE06 or on a mesh if one was run. Spins and tensors are averaged over it, since the supercell and its k-point often have less symmetry than the defect. Where they split like nuclei by more than that, the group found is too low. A shell is the nuclei of one element that lie about as far from the defect's middle and whose principal values match within about 5% of the largest, by symmetry or by chance. Its values are their mean, and its place, neighbours and axis are those of one of them. Only the defect's own atoms, those with the most spin and the most strongly coupled are given, and none that lies nearly as close to the defect's image in the next cell. The values are for one frozen structure, whose spin can be gathered on fewer atoms than ESR finds. A real centre that hops or tunnels between like distortions shows their average, and one on another of the host's sites may differ.", "approximate_point_group": "C1", "shells": [{"nucleus": "¹⁴N", "count": 1, "role": "the defect's own and the one with the most spin in HSE06", "place_Å": "-0.46 0.78 -0.35", "neighbours": "1 Ti at 1.94 Å, 1 Hf at 2.26 Å and 1 Zr at 2.29 Å", "spin_on_each_atom": {"HSE06": 0.846, "DD-PBE0": 0.834, "r²SCAN": 0.824, "PBEsol": 0.744}, "spin_in_its_sphere_in_HSE06": {"s": 0.018, "p": 0.534}, "isotropic_a_MHz": {"HSE06": 21.0, "DD-PBE0": 19.5, "r²SCAN": 44.5, "PBEsol": 15.6}, "core's_part_of_a_in_HSE06_MHz": -38.8, "axial_b_MHz": {"HSE06": 36.7, "DD-PBE0": 36.4, "r²SCAN": 36.6, "PBEsol": 32.3}, "principal_values_in_HSE06_MHz": [94.4, -15.9, -15.6], "axis_of_b_in_HSE06": "0.73 0.59 0.35", "quadrupole_coupling_eQVzz/h_MHz": {"HSE06": 5.5, "DD-PBE0": 5.48, "r²SCAN": 5.37, "PBEsol": 5.12}, "η_in_HSE06": 0.08}, {"nucleus": "⁴⁷Ti", "count": 1, "role": "the defect's own", "place_Å": "0.46 -0.78 0.35", "from_the_nearest_atom_with_the_most_spin_Å": 1.94, "neighbours": "1 N at 1.94 Å and 6 O at 2.02 to 2.32 Å", "spin_on_each_atom": {"HSE06": -0.018, "DD-PBE0": -0.017, "r²SCAN": -0.02, "PBEsol": -0.008}, "spin_in_its_sphere_in_HSE06": {"s": -0.002, "p": -0.002, "d": -0.021}, "isotropic_a_MHz": {"HSE06": 4.56, "DD-PBE0": 4.38, "r²SCAN": 6.75, "PBEsol": 3.47}, "core's_part_of_a_in_HSE06_MHz": -1.57, "axial_b_MHz": {"HSE06": -0.37, "DD-PBE0": -0.38, "r²SCAN": -0.37, "PBEsol": -0.47}, "principal_values_in_HSE06_MHz": [5.29, 4.58, 3.82], "quadrupole_coupling_eQVzz/h_MHz": {"HSE06": 32.1, "DD-PBE0": 32.3, "r²SCAN": 32.4, "PBEsol": 32.2}, "η_in_HSE06": 0.83}, {"nucleus": "¹⁷O", "count": 1, "place_Å": "-1.20 -1.74 -0.96", "from_the_nearest_atom_with_the_most_spin_Å": 2.69, "neighbours": "1 Hf at 2.10 Å, 2 Zr at 2.10 to 2.23 Å and 1 Ti at 2.32 Å", "spin_on_each_atom": {"HSE06": 0.037, "DD-PBE0": 0.038, "r²SCAN": 0.04, "PBEsol": 0.045}, "spin_in_its_sphere_in_HSE06": {"s": 0.002, "p": 0.03}, "isotropic_a_MHz": {"HSE06": -19.1, "DD-PBE0": -18.6, "r²SCAN": -20.5, "PBEsol": -15.7}, "core's_part_of_a_in_HSE06_MHz": 4.8, "axial_b_MHz": {"HSE06": -6.18, "DD-PBE0": -6.31, "r²SCAN": -6.58, "PBEsol": -7.02}, "principal_values_in_HSE06_MHz": [-31.4, -13.0, -12.8], "axis_of_b_in_HSE06": "0.32 0.93 0.20", "quadrupole_coupling_eQVzz/h_MHz": {"HSE06": -2.02, "DD-PBE0": -2.04, "r²SCAN": -2.08, "PBEsol": -2.1}, "η_in_HSE06": 0.28}, {"nucleus": "¹⁷O", "count": 1, "place_Å": "-3.10 0.29 -0.40", "from_the_nearest_atom_with_the_most_spin_Å": 2.69, "neighbours": "2 Hf at 2.03 to 2.16 Å and 1 Zr at 2.16 Å", "spin_on_each_atom": {"HSE06": 0.037, "DD-PBE0": 0.039, "r²SCAN": 0.042, "PBEsol": 0.052}, "spin_in_its_sphere_in_HSE06": {"s": 0.002, "p": 0.032}, "isotropic_a_MHz": {"HSE06": -12.6, "DD-PBE0": -12.2, "r²SCAN": -14.6, "PBEsol": -10.0}, "core's_part_of_a_in_HSE06_MHz": 5.22, "axial_b_MHz": {"HSE06": -6.5, "DD-PBE0": -6.71, "r²SCAN": -7.24, "PBEsol": -8.31}, "principal_values_in_HSE06_MHz": [-25.6, -6.15, -6.09], "axis_of_b_in_HSE06": "1.00 -0.05 -0.02", "quadrupole_coupling_eQVzz/h_MHz": {"HSE06": 1.71, "DD-PBE0": 1.67, "r²SCAN": 1.56, "PBEsol": 1.47}, "η_in_HSE06": 0.45}, {"nucleus": "¹⁷O", "count": 1, "place_Å": "2.10 0.25 -0.35", "from_the_nearest_atom_with_the_most_spin_Å": 2.62, "neighbours": "1 Hf at 2.05 Å, 1 Ti at 2.07 Å and 1 Zr at 2.16 Å", "spin_on_each_atom": {"HSE06": 0.036, "DD-PBE0": 0.039, "r²SCAN": 0.043, "PBEsol": 0.058}, "spin_in_its_sphere_in_HSE06": {"s": 0.001, "p": 0.032}, "isotropic_a_MHz": {"HSE06": -9.34, "DD-PBE0": -8.99, "r²SCAN": -11.3, "PBEsol": -7.49}, "core's_part_of_a_in_HSE06_MHz": 5.23, "axial_b_MHz": {"HSE06": -6.45, "DD-PBE0": -6.76, "r²SCAN": -7.5, "PBEsol": -9.21}, "principal_values_in_HSE06_MHz": [-22.2, -3.05, -2.72], "axis_of_b_in_HSE06": "0.88 -0.47 0.03", "quadrupole_coupling_eQVzz/h_MHz": {"HSE06": 1.73, "DD-PBE0": 1.65, "r²SCAN": 1.46, "PBEsol": 1.16}, "η_in_HSE06": 0.93}, {"nucleus": "¹⁷⁷Hf", "count": 1, "place_Å": "-2.25 1.96 0.36", "from_the_nearest_atom_with_the_most_spin_Å": 2.26, "neighbours": "6 O at 2.03 to 2.27 Å and 1 N at 2.26 Å", "spin_on_each_atom": {"HSE06": -0.006, "DD-PBE0": -0.006, "r²SCAN": -0.007, "PBEsol": -0.005}, "spin_in_its_sphere_in_HSE06": {"d": -0.008}, "isotropic_a_MHz": {"HSE06": -15.2, "DD-PBE0": -14.7, "r²SCAN": -16.8, "PBEsol": -12.6}, "axial_b_MHz": {"HSE06": -0.5, "DD-PBE0": -0.48, "r²SCAN": -0.55, "PBEsol": -0.35}, "principal_values_in_HSE06_MHz": [-16.2, -15.0, -14.4], "axis_of_b_in_HSE06": "0.88 -0.46 0.05"}, {"nucleus": "¹⁷O", "count": 1, "place_Å": "-1.69 0.95 -2.95", "from_the_nearest_atom_with_the_most_spin_Å": 2.88, "neighbours": "2 Zr at 2.03 to 2.15 Å and 1 Hf at 2.14 Å", "spin_on_each_atom": {"HSE06": 0.017, "DD-PBE0": 0.017, "r²SCAN": 0.018, "PBEsol": 0.021}, "spin_in_its_sphere_in_HSE06": {"s": 0.001, "p": 0.014}, "isotropic_a_MHz": {"HSE06": -6.82, "DD-PBE0": -6.65, "r²SCAN": -7.58, "PBEsol": -5.97}, "core's_part_of_a_in_HSE06_MHz": 2.3, "axial_b_MHz": {"HSE06": -3.07, "DD-PBE0": -3.13, "r²SCAN": -3.29, "PBEsol": -3.53}, "principal_values_in_HSE06_MHz": [-12.9, -3.79, -3.71], "axis_of_b_in_HSE06": "0.34 -0.03 0.94", "quadrupole_coupling_eQVzz/h_MHz": {"HSE06": 1.88, "DD-PBE0": 1.84, "r²SCAN": 1.74, "PBEsol": 1.65}, "η_in_HSE06": 0.83}, {"nucleus": "⁹¹Zr", "count": 1, "place_Å": "0.08 1.94 -2.25", "from_the_nearest_atom_with_the_most_spin_Å": 2.29, "neighbours": "6 O at 2.02 to 2.27 Å and 1 N at 2.29 Å", "spin_on_each_atom": {"HSE06": -0.006, "DD-PBE0": -0.005, "r²SCAN": -0.007, "PBEsol": -0.004}, "spin_in_its_sphere_in_HSE06": {"s": -0.002, "d": -0.006}, "isotropic_a_MHz": {"HSE06": 7.95, "DD-PBE0": 7.39, "r²SCAN": 8.47, "PBEsol": 5.26}, "axial_b_MHz": {"HSE06": -0.57, "DD-PBE0": -0.58, "r²SCAN": -0.58, "PBEsol": -0.66}, "principal_values_in_HSE06_MHz": [8.77, 8.26, 6.81], "axis_of_b_in_HSE06": "0.23 -0.24 0.94", "quadrupole_coupling_eQVzz/h_MHz": {"HSE06": -25.8, "DD-PBE0": -25.8, "r²SCAN": -25.5, "PBEsol": -24.9}, "η_in_HSE06": 0.76}], "agreement_between_methods": {"about": "Each is against HSE06. The overlap is 1 − Σ|s − s′|/Σ(|s| + |s′|) over all atoms, and is 1 where their spins are the same. The counts and the mean are over the shells above that have a principal value of 5 MHz or more in HSE06, and the mean is of the changes' sizes, in the principal value whose axis lies nearest to that of HSE06's largest. DD-PBE0 has nearly HSE06's share of exact exchange in this host, so their agreement is little test.", "DD-PBE0": {"overlap_of_the_atoms'_spins": 0.99, "shells_with_the_same_sign_of_a": "8 of 8", "same_strongest_shell": true, "mean_change_in_the_largest_principal_value_percent": 2}, "r²SCAN": {"overlap_of_the_atoms'_spins": 0.97, "shells_with_the_same_sign_of_a": "8 of 8", "same_strongest_shell": true, "mean_change_in_the_largest_principal_value_percent": 16}, "PBEsol": {"overlap_of_the_atoms'_spins": 0.9, "shells_with_the_same_sign_of_a": "8 of 8", "same_strongest_shell": true, "mean_change_in_the_largest_principal_value_percent": 13}}, "host_crystal": {"space_group": "Pc", "primitive_cell_Å": ["0.0000 5.0511 0.0000", "-0.0077 0.0000 5.0781", "5.2654 0.0000 -0.0080"], "supercell_matrix": [[-2, 1, -1], [1, -2, -1], [-1, -2, 1]], "nearest_image_Å": 12.5}, "run_times": ["a rough start in PBEsol or PBEsol+U, an HSE06 relaxation, and the couplings in HSE06 and then in the three other methods, in VASP (144 atoms): 10,658 s on 16 vCPUs (AMD EPYC)."]}